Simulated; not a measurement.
{"formula": "Ca3In2Si4", "space_group": "C2/m", "property": "band gap", "method": {"name": "HSE06, without phonons or spin–orbit coupling", "program": "dft", "known_error": "In our tests HSE06 closed several narrow gaps, of up to 0.3 eV, and an optical one of 0.75 eV. A zero can also be false where the real crystal has a lower symmetry."}, "caution": "Some of these results are doubtful; see the notes after them.", "structure": {"cell": {"a": 12.339, "b": 4.109, "c": 8.918, "beta": 111.67}, "sites": [["Ca", "2a", 0, 0, 0], ["Ca", "4i", 0.395, 0, 0.3104], ["In", "4i", 0.3021, 0, 0.6652], ["Si", "4i", 0.0875, 0, 0.394], ["Si", "4i", 0.2876, 0, 0.9596]], "relaxed_in": "r²SCAN", "starting_structure": "a guess, made by putting other elements into a structure that a learned potential had relaxed, and scaling its cell"}, "values": {"band_gap_eV": 0.0, "band_gap_with_spin_orbit_eV": null}, "ground_state": {"method": "r²SCAN", "program": "dft", "energy_above_hull_meV_per_atom": 143, "band_gap_eV": 0.0, "magnetic_order": "none"}, "notes_on_the_results": {"notes": ["The valence and conduction bands overlap, by at least 0.45 eV.", "With spin–orbit coupling a gap may open where bands touch or cross.", "HSE06 with spin–orbit coupling wasn't run, since so plain a metal would have no gap with it either."]}, "run_times": {"this_property": ["HSE06 single point with band energies (9 atoms, 81 k-points, bands at 13 k-points): 19 s on 16 vCPUs (AMD EPYC)."]}}